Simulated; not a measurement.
{"formula": "Nb5Si2Sb", "space_group": "I4/mcm", "property": "electric field gradients and quadrupole couplings", "method": {"name": "r²SCAN", "program": "dft", "known_error": "In our tests on 74 crystals, 83 quadrupole couplings of various elements lay typically 10% from the measured ones, and within 25% four times in five, though small ones can be far off."}, "notes": ["The gradients are for atoms at rest. Vzz is the tensor's principal value of largest size. A coupling is the size of eQVzz/h, for the isotope's tabulated quadrupole moment Q (Stone, IAEA, INDC(NDS)-0833, 2021). A site's number counts its element's sites in the structure's order.", "Spin–orbit coupling is left out, which can move the gradients at and beside Sb. In our tests it moved some heavy elements' by next to nothing, and Bi's in Bi₂Se₃ by over half."], "caution": "Some of these results are doubtful; see the notes after them.", "values": {"sites": {"Nb1": {"Vzz_1e21_V_per_m2": 5.93, "asymmetry": 0.0, "isotope": "93Nb", "quadrupole_coupling_size_MHz": 45.9, "highest_NQR_line_MHz": 7.65}, "Nb2": {"Vzz_1e21_V_per_m2": 3.95, "asymmetry": 0.66, "isotope": "93Nb", "quadrupole_coupling_size_MHz": 30.6, "highest_NQR_line_MHz": 4.91}, "Si": {"Vzz_1e21_V_per_m2": 2.11, "asymmetry": 0.24}, "Sb": {"Vzz_1e21_V_per_m2": 7.96, "asymmetry": 0.0, "Vzz_axis": "along c (towards a neighbouring Nb)", "isotope": "121Sb", "quadrupole_coupling_size_MHz": 104, "highest_NQR_line_MHz": 31.3}}}, "structure": {"cell": {"a": 6.731, "c": 12.103}, "sites": [["Nb", "4c", 0, 0, 0], ["Nb", "16l", 0.1625, 0.6625, 0.1423], ["Si", "8h", 0.3696, 0.8696, 0], ["Sb", "4a", 0, 0, 0.25]], "relaxed_in": "r²SCAN", "starting_structure": "a calculated one from the Alexandria database"}, "ground_state": {"method": "r²SCAN", "program": "dft", "energy_above_hull_meV_per_atom": 16, "magnetic_order": "none"}, "notes_on_the_results": {"notes": ["By Löwdin's projections, Sb's p orbital along the axis of Vzz holds 1.13 electrons, and the two across it 1.18 each on average. These counts move charge from anions to cations, so they compare only between sites with like neighbours, and to about 0.03 electron. In our tests an imbalance of under 0.2 electron followed the gradient poorly.", "At Nb1, Nb2 and Si, a coarser mesh of k-points may change the gradient by up to a quarter, or by 0.04 × 10²¹ V/m² where it is small."]}, "run_times": {"this_property": ["r²SCAN single point with electric field gradients, 2 runs (16 atoms): 7 s (392 k-points) and 11 s (800 k-points) on 16 vCPUs (AMD EPYC).", "r²SCAN single point (16 atoms, 392 k-points): 8 s on 16 vCPUs (AMD EPYC).", "Together these used 6.9 vCPU-minutes."]}}